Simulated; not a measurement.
{"formula": "Y3InSe6", "space_group": "Cmc2_1", "property": "effective masses", "method": {"name": "r²SCAN+rVV10 without spin–orbit coupling or phonons, as the bare bands' conductivity masses, averaged over each edge's carriers at 300 K", "program": "The DFT code and BoltzTraP2 26.3.1", "known_error": "In our tests against HSE06 with spin–orbit coupling, r²SCAN's mean masses were 8% off for the electrons of 12 semiconductors and 13% off for the holes of nine, which were mostly too light."}, "notes": ["A carrier's mass is the harmonic mean over directions.", "The distance to the next band is the least at one k-point, among the states within 0.1 eV of the edge.", "Spin–orbit coupling on its heavy atoms can change the masses markedly.", "Coordinates of k are in the reciprocal axes of the conventional cell.", "The remaining notes are on the crystal's structure and ground state.", "The gap in r²SCAN+rVV10 is typically 20 to 30% too narrow, by our tests."], "caution": "The crystal's structure or ground state is in some doubt; see the notes after the results.", "structure": {"cell": {"a": 11.173, "b": 13.891, "c": 6.84}, "sites": [["Y", "4a", 0, 0.0941, 0], ["Y", "8b", 0.1849, 0.4024, 0.0973], ["In", "4a", 0, 0.2962, 0.6238], ["Se", "4a", 0, 0.2788, 0.2528], ["Se", "4a", 0, 0.4662, 0.7928], ["Se", "8b", 0.1632, 0.0355, 0.2962], ["Se", "8b", 0.1743, 0.2271, 0.8297]], "relaxed_in": "r²SCAN+rVV10", "starting_structure": "a calculated one from the Alexandria database"}, "values": {"electron_mass_mₑ": 0.8, "electron_masses_by_direction_mₑ": {"along c": 0.48, "along b": 0.84, "along a": 2.2}, "electron_density_of_states_mass_mₑ": 2.1, "effective_density_of_conduction_states_at_300_K_per_cm3": 7.6e+19, "conduction_bottom_at": "near k = (0.11, 0, 0.38)", "distance_to_the_next_conduction_band_eV": 0.0, "hole_mass_mₑ": 0.59, "hole_masses_by_direction_mₑ": {"along a": 0.24, "along c": 1.1, "along b": 13}, "hole_density_of_states_mass_mₑ": 1.3, "effective_density_of_valence_states_at_300_K_per_cm3": 3.8e+19, "valence_top_at": "zone-boundary point k = (0, 1, 0)", "distance_to_the_next_valence_band_eV": 0.2}, "ground_state": {"method": "r²SCAN+rVV10", "program": "dft", "energy_above_hull_meV_per_atom": 16, "magnetic_order": "none"}, "notes_on_the_results": {"notes": ["The remaining notes are on the crystal's structure and ground state.", "Another structure of this formula, one built by analogy with a form of Gd₃InSe₆, in space group Pnnm, lies 15 meV per atom below the crystal."]}, "run_times": {"this_property": ["r²SCAN+rVV10 single point with band energies, 6 runs (20 atoms, 16 k-points): from 13 s (bands at 24 k-points) to 2.4 min (bands at 320 k-points) on 16 vCPUs (AMD EPYC), summing to 8.7 min.", "r²SCAN+rVV10 single point with band energies (20 atoms, 16 k-points, bands at 1 k-point): 14 s on 4 vCPUs (AMD EPYC).", "BoltzTraP2, band interpolation and Boltzmann transport (20 atoms, 7 bands, 636 irreducible k-points): 11 s on 4 vCPUs (AMD EPYC).", "Together these used 2.4 vCPU-hours."]}}